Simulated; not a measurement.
{"formula": "TcIBr3", "space_group": "Cc", "property": "magnetic ground state among collinear orders", "method": {"name": "r²SCAN+rVV10", "program": "dft", "known_error": "On insulators without a U in our tests, it told rightly whether a magnet has a net moment or is an antiferromagnet in 124 of 135, missed measured ordered moments by 0.4 μB on average, and gave an order to 9 of 22 that really have none. Its competing phases and elements may have used any of our builds. Put on one zero, their energies agreed within 0.13 meV per atom in nine of ten, but about one magnetic run in fifty ended in another state."}, "notes": ["The moments are spins alone, and a site's is that within a sphere whose radius is about 0.4 of its atom's shortest bond. That holds only a third to three quarters of a 4d or 5d ion's spin.", "A label such as Br2 counts that element's sites, in the structure's order.", "The values with spin–orbit coupling rest on a further run, with no atom moved and the spins started along c. All the others leave it out.", "Without a U, the gap in r²SCAN+rVV10 of a compound with moments on an open d shell can be several times too narrow.", "With spin–orbit coupling a gap in r²SCAN+rVV10 is usually too narrow, so it needn't be nearer the real one than the gap without."], "caution": "Some of these results are doubtful; see the notes after them.", "structure": {"cell": {"a": 7.506, "b": 15.547, "c": 6.373, "beta": 123.68}, "sites": [["Tc", "4a", 0, 0.0685, 0], ["I", "4a", 0.2557, 0.1818, 1.0051], ["Br", "4a", 0.2272, 0.0559, 0.4764], ["Br", "4a", 0.2625, 0.3256, 0.4949], ["Br", "4a", 0.2685, 0.4444, 0.0242]], "relaxed_in": "r²SCAN+rVV10", "starting_structure": "a calculated one from the Alexandria database"}, "values": {"magnetic_order": "antiferromagnetic", "kind_of_order_is_decided_in_this_method": true, "net_moment_μB_per_formula_unit": 0.0, "site_moments_μB": {"Tc": [1.94, -1.94], "I": [0.09, -0.09], "Br2": [0.1, -0.1]}, "with_spin_orbit": {"sizes_of_spin_moments_μB": {"Tc": 1.93}}, "without_it_on_the_same_k_points": {"sizes_of_spin_moments_μB": {"Tc": 1.94}}, "list_of_orders": [{"order": "the ground state's order (spins opposed in half of the Tc–Tc pairs at 3.83 Å and all at 6.57 Å)", "energy_meV_per_magnetic_atom": -27}, {"order": "spins opposed in half of the Tc–Tc pairs at 3.83 Å and half at 6.57 Å", "energy_meV_per_magnetic_atom": -19.2}, {"order": "spins opposed in none of the Tc–Tc pairs at 3.83 Å and all at 6.57 Å", "energy_meV_per_magnetic_atom": -17.3}, {"order": "spins opposed in none of the Tc–Tc pairs at 3.83 Å and half at 6.57 Å", "energy_meV_per_magnetic_atom": -16.4}, {"order": "spins opposed in all of the Tc–Tc pairs at 3.83 Å and all at 6.57 Å", "energy_meV_per_magnetic_atom": -10.6}, {"order": "parallel spins", "energy_meV_per_magnetic_atom": 0}]}, "ground_state": {"method": "r²SCAN+rVV10", "program": "dft", "energy_above_hull_meV_per_atom": 6}, "notes_on_the_results": {"notes": ["By their coarse meshes of k-points, the list's energies can be several meV off.", "Spins are opposed in half of the Tc–Tc pairs at 3.83 Å. The spins form (1 1 −1) layers 2.0 to 3.6 Å apart, two up and two down.", "This is the lowest state found from 15 collinear starts. The list's distances and energies, per Tc, are from rougher runs with fewer k-points, on the structure relaxed from parallel spins. With the two compared states relaxed and with the full k-points, this state lies 28 meV per Tc below parallel spins. The list leaves out further states, from −14.2 up."]}}